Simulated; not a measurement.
{"series": "Loss of a proton from Au(I) with 1 × oxalate, at a net charge of q", "what_changes": "the net charge q, by protons", "about": "These values are gathered from the members' own records, and the series may have further members that aren't given here. A pair of members is compared in the methods that have both. The methods disagree on it if two put it in opposite orders, each by more than any stated margin, and it's otherwise too close to tell if one is within that margin. Signs are counted likewise. A percentage is null where the mean size is within the margin. Agreement between methods doesn't show that they're right.", "quantities": [{"quantity": "pKa, with 12 outer waters", "methods_and_checks": ["Single points in def2-TZVPD and SMD water, with any CCSD(T) in a local approximation (DLPNO) and near its basis limit, on B3LYP-D4's structures and vibrations of the lowest forms that a learned potential proposed, at 25 °C. Any CCSD(T) has ωB97M-V's outer waters. All methods share their arrangements, which scatter by about 6 kJ/mol a solute, so small differences between members may be chance. Against 183 pKa values of complexes and oxoacids that were measured, or follow from measured constants, ωB97M-V's values with 12 outer waters were 1.6 powers of ten off on average (26% of their mean size), with a mean error of −0.3. The other methods' average misses were: PBE0-D3(BJ) 2.2, r²SCAN-D4 2.6, CCSD(T) 2.1 (on 81). Between like-charged cases that differ only in the ion or the ligand, the 1548 changes were off by 55% of their measured mean size, and 90% of the 1221 of a power of ten or more had the right sign. Within one oxidation state, the 563 changes were off by 80% of their measured mean size, and 85% of the 362 of a power of ten or more had the right sign. The check of ωB97M-V, whose marks were 2 powers of ten, 50% and 85%, was missed. "], "members": [{"member": "q = 0", "note": "[Au(C₂HO₄)(H₂O)] ⇌ [Au(C₂O₄)(H₂O)]⁻ + H⁺.", "ωB97M-V": 1.1, "PBE0-D3(BJ)": -0.8, "r²SCAN-D4": -0.7, "CCSD(T)": 1.4}, {"member": "q = −1", "note": "[Au(C₂O₄)(H₂O)]⁻ ⇌ [Au(C₂O₄)(OH)]²⁻ + H⁺.", "ωB97M-V": 8.0, "PBE0-D3(BJ)": 7.5, "r²SCAN-D4": 6.7, "CCSD(T)": 8.0}], "agreement": {"margin": 0.5, "all methods": {"on_each_member's_sign": {"agree": 1, "disagree": 1}, "on_each_pair's_order": {"agree": 1, "disagree": 0}}, "PBE0-D3(BJ) against ωB97M-V": {"on_each_member's_sign": {"agree": 1, "disagree": 1}, "on_each_pair's_order": {"agree": 1, "disagree": 0}, "mean_difference": -1.2, "mean_absolute_difference_as_percent_of_the_mean_size": 26.4, "mean_absolute_difference_in_changes_between_members_as_percent_of_their_mean_size": 20.3}, "r²SCAN-D4 against ωB97M-V": {"on_each_member's_sign": {"agree": 1, "disagree": 1}, "on_each_pair's_order": {"agree": 1, "disagree": 0}, "mean_difference": -1.55, "mean_absolute_difference_as_percent_of_the_mean_size": 34.1, "mean_absolute_difference_in_changes_between_members_as_percent_of_their_mean_size": 7.2}, "CCSD(T) against ωB97M-V": {"on_each_member's_sign": {"agree": 2, "disagree": 0}, "on_each_pair's_order": {"agree": 1, "disagree": 0}, "mean_difference": 0.15, "mean_absolute_difference_as_percent_of_the_mean_size": 3.3, "mean_absolute_difference_in_changes_between_members_as_percent_of_their_mean_size": 4.3}}}, {"quantity": "pKa, with no outer waters", "methods_and_checks": ["Single points in def2-TZVPD and SMD water, with any CCSD(T) in a local approximation (DLPNO) and near its basis limit, on B3LYP-D4's structures and vibrations of the lowest forms that a learned potential proposed, at 25 °C. Each species' form was chosen by ωB97M-V, allowing for outer waters, and so needn't be its lowest without them, or in another method. Against 184 pKa values of complexes and oxoacids that were measured, or follow from measured constants, ωB97M-V's values with no outer waters were 3.7 powers of ten off on average (61% of their mean size), with a mean error of −1.6. The other methods' average misses were: PBE0-D3(BJ) 3.7, r²SCAN-D4 3.6, LC-ωPBE-D3(BJ) 3.8, CCSD(T) 4.3 (on 98). Between like-charged cases that differ only in the ion or the ligand, the 1583 changes were off by 91% of their measured mean size, and 87% of the 1256 of a power of ten or more had the right sign. Within one oxidation state, the 564 changes were off by 118% of their measured mean size, and 85% of the 363 of a power of ten or more had the right sign. The check of ωB97M-V, whose marks were 2 powers of ten, 50% and 85%, was missed. "], "members": [{"member": "q = 0", "note": "[Au(C₂HO₄)(H₂O)] ⇌ [Au(C₂O₄)(H₂O)]⁻ + H⁺.", "ωB97M-V": 2.4, "PBE0-D3(BJ)": 4.4, "r²SCAN-D4": 3.2, "LC-ωPBE-D3(BJ)": 5.0, "CCSD(T)": 4.4}, {"member": "q = −1", "note": "[Au(C₂O₄)(H₂O)]⁻ ⇌ [Au(C₂O₄)(OH)]²⁻ + H⁺.", "ωB97M-V": 4.7, "PBE0-D3(BJ)": 6.2, "r²SCAN-D4": 4.4, "LC-ωPBE-D3(BJ)": 7.1, "CCSD(T)": 6.2}], "agreement": {"margin": 0.5, "all methods": {"on_each_member's_sign": {"agree": 2, "disagree": 0}, "on_each_pair's_order": {"agree": 1, "disagree": 0}}, "PBE0-D3(BJ) against ωB97M-V": {"on_each_member's_sign": {"agree": 2, "disagree": 0}, "on_each_pair's_order": {"agree": 1, "disagree": 0}, "mean_difference": 1.75, "mean_absolute_difference_as_percent_of_the_mean_size": 49.3, "mean_absolute_difference_in_changes_between_members_as_percent_of_their_mean_size": 21.7}, "r²SCAN-D4 against ωB97M-V": {"on_each_member's_sign": {"agree": 2, "disagree": 0}, "on_each_pair's_order": {"agree": 1, "disagree": 0}, "mean_difference": 0.25, "mean_absolute_difference_as_percent_of_the_mean_size": 15.5, "mean_absolute_difference_in_changes_between_members_as_percent_of_their_mean_size": 47.8}, "LC-ωPBE-D3(BJ) against ωB97M-V": {"on_each_member's_sign": {"agree": 2, "disagree": 0}, "on_each_pair's_order": {"agree": 1, "disagree": 0}, "mean_difference": 2.5, "mean_absolute_difference_as_percent_of_the_mean_size": 70.4, "mean_absolute_difference_in_changes_between_members_as_percent_of_their_mean_size": 8.7}, "CCSD(T) against ωB97M-V": {"on_each_member's_sign": {"agree": 2, "disagree": 0}, "on_each_pair's_order": {"agree": 1, "disagree": 0}, "mean_difference": 1.75, "mean_absolute_difference_as_percent_of_the_mean_size": 49.3, "mean_absolute_difference_in_changes_between_members_as_percent_of_their_mean_size": 21.7}}}]}